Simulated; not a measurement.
{"material": "Fm-3m Pd(111) on P-3m1 TiTe₂(0001)", "family": "joints between two conductors", "design": {"substrate": "TiTe2", "film": "Pd", "fit": 1}, "method": "One abrupt interface between two stoichiometric slabs in vacuum, at 0 K, with the film strained to the substrate. Indices are on the axes of each space group's standard setting. Each crystal was relaxed beforehand in r²SCAN+rVV10 in VASP. The learned potential PET-MAD ranked its faces and endings, and with D3 chose the arrangement, and but for magnetic metals and some other magnets set the film's thinning and inner displacements and each slab's far face, which DFT holds as they are. r²SCAN+rVV10 in our DFT code (PAW, 480 eV, dipole correction) relaxed up to 6 Å on each side of the interface, and the same atoms of each slab alone, for up to three pairs of endings. The values are those of the pair with the highest work of separation less the cost of its two cuts, which is the potential's less what the bare slabs gain in DFT.", "check_against_measurements": {"summary": "The works were compared with published values for 30 pairs. The 6 pairs of solid elements, whose values rest on estimated surface energies, were 0.27 J/m² off (root mean square), but the 24 of a metal on a carbide, nitride or boride, mostly measured as liquid drops and then raised by 28% (the median by which the solid metals' calculated surface energies exceed their liquids' measured surface tensions), were 1.3 J/m² too high on average, and their differences hardly beat predicting none (1.15 against 1.26 J/m²). The work functions of 41 faces, nearly all of elements, were 0.31 eV off, and 0.11 eV too low on average. Works between other compounds, and the distance, are unchecked. About a fifth of the library was added after this comparison: most of its magnets, ordered alloys and semimetals, every crystal of over 24 atoms, and those with Pr, Nd or a noble gas.", "properties": {"work of separation": {"bar": "missed, with an error in a change of 1.18 J/m², against a bar of 0.45 and 1.44 for predicting no change", "least_change_taken_as_resolved": "1.45 J/m²"}, "contact potential": {"bar": "missed, with an error in a change of 0.41 eV, against a bar of 0.30 and 0.82 for predicting no change", "least_change_taken_as_resolved": "0.45 eV"}}}, "warnings": ["Nothing tests how far the two crystals would react in time, or whether this interface could be grown. Other faces, endings or oxygen contents can give very different values."], "substrate": {"formula": "TiTe2", "space_group": "P-3m1", "lattice_lengths_A": [3.782, 3.782, 6.66], "face": "(0001)", "cells_in_the_ending": 1, "outer_planes_before_relaxing": "Te, Ti at 1.7 Å", "on_the_relaxed_bare_face": "each element's outermost atom lies at a depth of 0.0 Å for Te and 1.7 Å for Ti", "bare_work_function_eV": 5.02}, "film": {"formula": "Pd", "space_group": "Fm-3m", "lattice_lengths_A": [3.897, 3.897, 3.897], "face": "(111)", "cells_in_the_ending": 1, "outer_planes_before_relaxing": "Pd, Pd at 2.3 Å", "note": "The lattice lengths are the unstrained crystal's, and the bare levels the strained film's.", "bare_work_function_eV": 5.31}, "fit": "13 cells of Pd(111) on 7 of TiTe₂(0001), with [4-1-3] along [5-4-10], in 86.7 Å² and 120 atoms; the film is strained by +0.7% and +0.7% in the plane and −0.5% along its normal", "values": {"work_of_separation_J_per_m2": 1.7, "shortest_distance_across_A": 2.54, "contact_potential_eV": 0.29}, "standard_errors": {}, "definitions": {"work_of_separation_J_per_m2": "The energy to part the interface into two relaxed slabs, with the film still strained.", "shortest_distance_across_A": "The shortest distance between an atom of the substrate and one of the film.", "contact_potential_eV": "The film's work function less the substrate's, on the bare faces that join."}, "search": ["the learned potential PET-MAD, with D3's dispersion, relaxed 32 placings, and has a work of separation of 1.84 J/m² for this one", "TiTe₂ ends, before relaxing and in one cell of its face, in Te, Ti at 1.7 Å"], "other_endings": [], "bonding": "shortest distance across 2.54 Å (Pd–Te, the film's atom first); contacts within 1.17 times their covalent radii and 0.7 Å of both atoms' shortest: Pd–Te 19.6 per nm² at 2.54–3.24 Å", "structure": {"cell_A": [[-1.891, 9.827, 0.0], [-7.565, -6.551, 0.0], [0.0, 0.0, 38.4]], "symbols": "Te Ti Te Te Ti Te Te Ti Te Te Ti Te Te Ti Te Te Ti Te Te Ti Te Te Ti Te Te Ti Te Te Ti Te Te Ti Te Te Ti Te Te Ti Te Te Ti Te Pd Pd Pd Pd Pd Pd Pd Pd Pd Pd Pd Pd Pd Pd Pd Pd Pd Pd Pd Pd Pd Pd Pd Pd Pd Pd Pd Pd Pd Pd Pd Pd Pd Pd Pd Pd Pd Pd Pd Pd Pd Pd Pd Pd Pd Pd Pd Pd Pd Pd Pd Pd Pd Pd Pd Pd Pd Pd Pd Pd Pd Pd Pd Pd Pd Pd Pd Pd Pd Pd Pd Pd Pd Pd Pd Pd Pd Pd", "substrate_atoms": 42, "positions_from_the_learned_potential_A": [[-3.79, -2.19, 7.49], [-5.68, -3.29, 9.21], [-5.68, -1.09, 10.91], [-3.76, -2.17, 14.07], [-5.67, -3.29, 15.68], [-5.72, -1.11, 17.38], [-5.68, 1.09, 7.49], [-7.58, -0.01, 9.21], [-7.57, 2.18, 10.91], [-5.65, 1.13, 14.11], [-7.57, 0.01, 15.7], [-7.6, 2.17, 17.54], [-1.9, 1.09, 7.49], [-3.79, -0.01, 9.21], [-3.79, 2.18, 10.91], [-1.9, 1.06, 14.07], [-3.79, -0.01, 15.79], [-3.76, 2.16, 17.53], [-3.79, 4.36, 7.49], [-5.68, 3.26, 9.21], [-5.68, 5.46, 10.91], [-3.84, 4.37, 14.11], [-5.68, 3.27, 15.91], [-5.69, 5.49, 17.53], [-7.57, 4.36, 7.49], [-1.9, 9.81, 9.21], [-7.57, -4.37, 10.91], [-7.55, 4.31, 14.1], [-0.01, -0.01, 15.79], [-7.57, -4.32, 17.38], [-7.57, -2.19, 7.49], [-1.9, 3.26, 9.21], [-1.9, 5.46, 10.91], [-7.58, -2.18, 14.02], [-1.91, 3.26, 15.7], [-1.87, 5.42, 17.4], [-1.9, 7.64, 7.49], [-3.79, 6.54, 9.21], [-1.9, -1.09, 10.91], [-1.92, 7.65, 14.07], [-3.78, 6.56, 15.8], [-1.9, -1.09, 17.58], [-6.37, -4.72, 30.91], [-6.22, -3.13, 28.67], [-6.08, -1.53, 26.46], [-6.36, -4.73, 24.25], [-6.22, -3.13, 22.07], [-7.67, -3.8, 19.86], [-7.09, 2.59, 30.91], [-6.95, 4.18, 28.67], [-4.91, -4.05, 26.46], [-7.09, 2.58, 24.23], [-6.94, 4.14, 21.97], [-8.42, 3.5, 19.75], [-5.49, 4.85, 30.91], [-5.35, 6.45, 28.67], [-3.31, -1.78, 26.46], [-5.5, 4.84, 24.23], [-5.35, 6.45, 22.03], [-4.94, -4.04, 19.84], [-5.93, 0.07, 30.91], [-5.78, 1.66, 28.67], [-5.64, 3.26, 26.46], [-5.93, 0.08, 24.25], [-5.77, 1.69, 21.96], [-7.24, 0.95, 19.82], [-4.33, 2.33, 30.91], [-4.18, 3.93, 28.67], [-4.04, 5.52, 26.46], [-4.34, 2.34, 24.22], [-4.23, 3.93, 21.95], [-5.64, 3.26, 19.39], [-2.73, 4.6, 30.91], [-2.58, 6.2, 28.67], [-2.44, 7.79, 26.46], [-2.75, 4.6, 24.25], [-2.62, 6.19, 22.03], [-4.03, 5.55, 19.7], [-4.76, -2.45, 30.91], [-4.62, -0.86, 28.67], [-4.48, 0.74, 26.46], [-4.76, -2.45, 24.26], [-4.61, -0.83, 22.04], [-6.08, -1.53, 19.86], [-3.16, -0.18, 30.91], [-3.02, 1.41, 28.67], [-2.88, 3.0, 26.46], [-3.17, -0.18, 24.25], [-3.01, 1.41, 22.03], [-4.46, 0.72, 19.73], [-1.56, 2.08, 30.91], [-1.42, 3.68, 28.67], [-1.27, 5.27, 26.46], [-1.56, 2.08, 24.26], [-1.43, 3.67, 22.06], [-2.84, 3.02, 19.82], [-7.53, -2.2, 30.91], [-7.38, -0.61, 28.67], [-7.24, 0.99, 26.46], [-7.53, -2.2, 24.27], [-7.39, -0.6, 22.06], [-1.27, 5.27, 19.86], [-3.89, 7.12, 30.91], [-1.85, -1.11, 28.67], [-1.71, 0.48, 26.46], [-3.9, 7.12, 24.25], [-1.86, -1.11, 22.05], [-3.32, -1.78, 19.8], [-2.29, 9.39, 30.91], [-0.25, 1.16, 28.67], [-7.68, -3.8, 26.46], [-2.29, 9.38, 24.25], [-0.24, 1.13, 22.04], [-1.7, 0.49, 19.79], [-8.69, 0.32, 30.91], [-8.55, 1.91, 28.67], [-8.4, 3.51, 26.46], [-8.71, 0.31, 24.26], [-8.56, 1.9, 22.03], [-2.44, 7.79, 19.78]], "relaxed_positions_A": [[-3.79, -2.19, 7.49], [-5.68, -3.29, 9.21], [-5.68, -1.09, 10.91], [-3.77, -2.17, 14.11], [-5.65, -3.31, 15.73], [-5.71, -1.11, 17.41], [-5.68, 1.09, 7.49], [-7.58, -0.01, 9.21], [-7.57, 2.18, 10.91], [-5.67, 1.1, 14.12], [-7.58, 0.02, 15.74], [-7.57, 2.18, 17.53], [-1.9, 1.09, 7.49], [-3.79, -0.01, 9.21], [-3.79, 2.18, 10.91], [-1.91, 1.07, 14.12], [-3.8, 0.0, 15.8], [-3.8, 2.17, 17.54], [-3.79, 4.36, 7.49], [-5.68, 3.26, 9.21], [-5.68, 5.46, 10.91], [-3.82, 4.37, 14.12], [-5.69, 3.26, 15.83], [-5.67, 5.45, 17.53], [-7.57, 4.36, 7.49], [-1.9, 9.81, 9.21], [-7.57, -4.37, 10.91], [-7.57, 4.33, 14.12], [-0.01, -0.02, 15.79], [-7.56, -4.36, 17.41], [-7.57, -2.19, 7.49], [-1.9, 3.26, 9.21], [-1.9, 5.46, 10.91], [-7.58, -2.19, 14.11], [-1.94, 3.25, 15.75], [-1.89, 5.43, 17.43], [-1.9, 7.64, 7.49], [-3.79, 6.54, 9.21], [-1.9, -1.09, 10.91], [-1.93, 7.64, 14.11], [-3.81, 6.54, 15.79], [-1.89, -1.11, 17.58], [-6.39, -4.68, 30.97], [-6.25, -3.09, 28.73], [-6.1, -1.49, 26.52], [-6.37, -4.71, 24.3], [-6.21, -3.13, 22.1], [-7.68, -3.81, 19.89], [-7.12, 2.63, 30.97], [-6.97, 4.22, 28.73], [-4.94, -4.01, 26.52], [-7.11, 2.6, 24.29], [-6.95, 4.16, 22.05], [-8.42, 3.49, 19.77], [-5.52, 4.89, 30.97], [-5.37, 6.49, 28.73], [-3.34, -1.74, 26.52], [-5.51, 4.87, 24.29], [-5.36, 6.45, 22.08], [-4.94, -4.04, 19.85], [-5.96, 0.11, 30.97], [-5.81, 1.7, 28.73], [-5.67, 3.29, 26.52], [-5.95, 0.09, 24.3], [-5.78, 1.67, 22.05], [-7.24, 0.95, 19.84], [-4.36, 2.37, 30.97], [-4.21, 3.97, 28.73], [-4.07, 5.56, 26.52], [-4.35, 2.35, 24.29], [-4.21, 3.93, 22.05], [-5.64, 3.25, 19.68], [-2.76, 4.64, 30.97], [-2.61, 6.23, 28.73], [-2.47, 7.83, 26.52], [-2.75, 4.61, 24.3], [-2.62, 6.18, 22.08], [-4.04, 5.54, 19.75], [-4.79, -2.41, 30.97], [-4.65, -0.82, 28.73], [-4.5, 0.78, 26.52], [-4.78, -2.43, 24.31], [-4.62, -0.84, 22.09], [-6.07, -1.54, 19.89], [-3.19, -0.15, 30.97], [-3.05, 1.45, 28.73], [-2.9, 3.04, 26.52], [-3.18, -0.16, 24.31], [-3.02, 1.4, 22.08], [-4.45, 0.72, 19.78], [-1.59, 2.12, 30.97], [-1.44, 3.71, 28.73], [-1.3, 5.31, 26.52], [-1.57, 2.09, 24.31], [-1.43, 3.66, 22.1], [-2.84, 3.0, 19.85], [-7.56, -2.16, 30.97], [-7.41, -0.57, 28.73], [-7.27, 1.03, 26.52], [-7.54, -2.19, 24.31], [-7.4, -0.61, 22.1], [-1.27, 5.26, 19.89], [-3.92, 7.16, 30.97], [-1.88, -1.07, 28.73], [-1.74, 0.52, 26.52], [-3.91, 7.13, 24.31], [-1.86, -1.12, 22.1], [-3.31, -1.78, 19.83], [-2.32, 9.43, 30.97], [-0.28, 1.19, 28.73], [-7.7, -3.76, 26.52], [-2.3, 9.4, 24.31], [-0.24, 1.13, 22.08], [-1.7, 0.46, 19.82], [-8.72, 0.36, 30.97], [-8.57, 1.95, 28.73], [-8.43, 3.55, 26.52], [-8.72, 0.33, 24.3], [-8.56, 1.89, 22.08], [-2.45, 7.78, 19.82]], "largest_force_eV_per_A": 0.047}, "run_times": ["structure search with the learned potential PET-MAD and D3 (120 atoms): 193 s on 16 vCPUs (AMD EPYC).", "r²SCAN+rVV10 relaxation of a slab in our DFT code, 3 runs (42 to 120 atoms): 38 to 591 s each on 16 vCPUs (AMD EPYC, Intel Xeon).", "r²SCAN+rVV10 single point of a slab in our DFT code, 3 runs (42 to 120 atoms): 44 to 436 s each on 16 vCPUs (AMD EPYC, Intel Xeon)."]}